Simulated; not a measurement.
{"formula": "CaVF6", "space_group": "P-1", "property": "phonon spectrum", "method": {"name": "harmonic phonons by finite displacements in r²SCAN+U", "program": "The DFT code for the forces and phonopy 4.13 for the dynamical matrices, with our own scripts for the force constants, their interpolation and the sums", "known_error": "In our tests of r²SCAN on magnetic insulators, mostly with a U, the highest optical frequency at Γ, without any longitudinal shift, was typically 1% from the measured one and at worst 35% (17 crystals), and the entropy, which lacks the spins' part, up to 22% too low (4). Those tests had phonopy's usual interpolation, and not this one, which hasn't been tested against measurement. It's least sure for the softest sound waves, which it can make too stiff or too soft, and so for the displacements, above all in layers, chains or molecules."}, "notes": ["The force constants are from frozen waves at 8 distinct wavevectors, on a superlattice that is at least 10 Å across. 2 further waves were calculated apart, and the interpolation doesn't use them.", "The LO–TO splitting is from Born charges and ε∞ found by perturbation theory with PBEsol+U, on the crystal as relaxed in PBEsol+U, with a U of 2.4 eV on V, so the longitudinal modes and the highest frequency are less sure than the rest.", "The optical frequencies at Γ are without the shift of the longitudinal modes.", "The sums over the modes are given whether or not the crystal survives to each temperature, and leave out anharmonicity, thermal expansion and the spins' part.", "An instability between the calculated wavevectors could be missed, as could a weak one to a uniform strain.", "The Debye temperature is that of a Debye spectrum with the same mean frequency, and can lie far from the usual one, which rests on the sound waves.", "Wavevectors q are in the reciprocal axes of the conventional cell.", "The remaining notes are on the crystal's structure and ground state.", "The crystal's structure is within 0.1 Å of space group R-3.", "In our tests on five chlorides and bromides, the gap in r²SCAN with a U was up to 1.5 eV too narrow. We have tested no fluoride, whose gap may be several eV too narrow.", "r²SCAN+U can choose the wrong magnetic order, or give one to a crystal that really has none.", "A U can give moments to a compound with one d electron that really has none, as it does the metal SrVO₃, and VO₂, whose ions really pair.", "With a U, an order of the d orbitals can distort a crystal far more than it really does."], "caution": "Some of these results are doubtful; see the notes after them.", "values": {"has_imaginary_modes": false, "highest_frequency_cm-1": 722, "optical_frequencies_at_gamma_cm-1": [84, 90, 142, 149, 149, 165, 214, 217, 244, 264, 275, 293, 300, 331, 341, 354, 497, 549, 550, 577, 638], "highest_longitudinal_frequency_at_gamma_cm-1": 722, "frequencies_at_zone_boundary_cm-1": {"q = (1/2, 1/2, 0)": [39, 46, 71, 90, 93, 135, 140, 158, 164, 205, 220, 248, 248, 266, 295, 337, 358, 363, 418, 524, 566, 582, 613, 634], "q = (1/2, 0, 1/2)": [39, 47, 69, 91, 97, 134, 139, 154, 163, 210, 218, 248, 253, 273, 282, 344, 349, 367, 410, 527, 565, 572, 620, 634], "q = (0, 1/2, 1/2)": [42, 47, 71, 86, 94, 134, 135, 158, 167, 211, 216, 243, 250, 257, 268, 305, 339, 350, 371, 551, 570, 589, 601, 634], "q = (1/2, 0, 0)": [42, 56, 65, 98, 103, 122, 172, 184, 194, 203, 218, 255, 275, 299, 301, 306, 324, 324, 336, 500, 561, 575, 640, 677], "q = (0, 1/2, 0)": [50, 56, 66, 94, 105, 124, 175, 182, 191, 203, 219, 253, 272, 289, 299, 306, 321, 337, 350, 495, 560, 565, 641, 688], "q = (1/2, 1/2, 1/2)": [53, 57, 70, 98, 104, 123, 166, 180, 193, 194, 215, 249, 275, 285, 300, 301, 327, 334, 335, 497, 555, 581, 641, 680], "q = (0, 0, 1/2)": [59, 61, 82, 96, 101, 121, 175, 188, 189, 193, 223, 245, 258, 292, 305, 309, 319, 325, 329, 495, 555, 559, 643, 707]}, "dispersion_cm-1": {"(ζ, 0, 0)": {"ζ = 0": [0, 0, 0, 84, 90, 145, 149, 152, 168, 217, 241, 250, 264, 275, 293, 300, 331, 354, 366, 497, 549, 577, 638, 700], "ζ = 1/8*": [17, 24, 32, 86, 88, 141, 151, 159, 169, 214, 240, 254, 268, 273, 296, 300, 329, 352, 363, 497, 551, 576, 639, 697], "ζ = 1/4*": [37, 42, 52, 88, 92, 133, 159, 171, 173, 208, 235, 262, 269, 278, 298, 302, 323, 345, 355, 498, 555, 576, 639, 688], "ζ = 3/8*": [47, 52, 59, 95, 99, 125, 168, 180, 187, 202, 226, 258, 272, 293, 299, 307, 317, 339, 341, 500, 559, 575, 640, 680], "ζ = 1/2": [42, 56, 65, 98, 103, 122, 172, 184, 194, 203, 218, 255, 275, 299, 301, 306, 324, 324, 336, 500, 561, 575, 640, 677]}, "(0, ζ, 0)": {"ζ = 0": [0, 0, 0, 84, 90, 145, 149, 155, 167, 214, 236, 256, 264, 275, 293, 300, 336, 347, 371, 497, 550, 563, 638, 711], "ζ = 1/8*": [15, 25, 30, 85, 90, 143, 147, 158, 173, 212, 235, 258, 267, 274, 296, 301, 334, 345, 368, 496, 552, 563, 638, 708], "ζ = 1/4*": [31, 44, 54, 87, 94, 134, 155, 166, 183, 206, 232, 260, 271, 275, 296, 309, 328, 340, 361, 495, 556, 563, 639, 700], "ζ = 3/8*": [44, 53, 64, 91, 101, 127, 170, 173, 193, 199, 225, 256, 272, 284, 296, 312, 323, 336, 353, 495, 559, 564, 640, 692], "ζ = 1/2": [50, 56, 66, 94, 105, 124, 175, 182, 191, 203, 219, 253, 272, 289, 299, 306, 321, 337, 350, 495, 560, 565, 641, 688]}, "(0, 0, ζ)": {"ζ = 0": [0, 0, 0, 84, 90, 145, 149, 150, 171, 216, 218, 264, 275, 285, 293, 300, 340, 344, 362, 497, 550, 553, 638, 719], "ζ = 1/8*": [26, 27, 33, 86, 90, 138, 148, 155, 179, 216, 217, 265, 272, 286, 291, 300, 337, 341, 359, 497, 551, 554, 639, 717], "ζ = 1/4*": [46, 47, 60, 91, 92, 127, 155, 163, 193, 211, 214, 264, 267, 284, 294, 300, 330, 334, 351, 496, 552, 556, 641, 713], "ζ = 3/8*": [57, 58, 77, 95, 98, 122, 166, 175, 198, 202, 215, 253, 262, 288, 301, 305, 322, 327, 340, 495, 554, 558, 642, 709], "ζ = 1/2": [59, 61, 82, 96, 101, 121, 175, 188, 189, 193, 223, 245, 258, 292, 305, 309, 319, 325, 329, 495, 555, 559, 643, 707]}}, "density_of_states": {"bin_width_cm-1": 40, "percent_of_modes": [2, 11, 11, 5, 10, 8, 11, 10, 10, 3, 0, 0, 4, 2, 7, 5, 3, 1, 0]}, "mean_frequency_cm-1": 283, "mean_frequency_by_element_cm-1": {"Ca": 221, "V": 372, "F": 279}, "debye_temperature_of_the_mean_frequency_K": 544, "widest_gap_cm-1": 72, "branch_groups": [{"branches": 19, "range_cm-1": [0, 419], "kinetic_energy_percent": {"F": 75, "Ca": 16}}, {"branches": 5, "range_cm-1": [491, 722], "kinetic_energy_percent": {"F": 73, "V": 26}}], "zero_point_energy_meV_per_atom": 52.7, "vibrational_free_energy_meV_per_atom": {"50 K": 52, "100 K": 49, "200 K": 35, "298 K": 13, "600 K": -95, "1000 K": -294}, "vibrational_entropy_J_per_K_mol_atoms": {"50 K": 3.0, "100 K": 8.3, "200 K": 18.1, "298 K": 25.8, "600 K": 41.5, "1000 K": 53.8}, "isochoric_heat_capacity_J_per_K_mol_atoms": {"50 K": 5.0, "100 K": 10.7, "200 K": 17.6, "298 K": 20.7, "600 K": 23.7, "1000 K": 24.5}, "isochoric_specific_heat_at_298_K_J_per_g_K": 0.809, "mean_on_site_force_constant_N_per_m": {"Ca": 141, "V": 561, "F": 124}, "rms_displacement_along_one_axis_at_298_K_Å": {"Ca": 0.134, "V": 0.12, "F": 0.171}, "rms_displacement_along_one_axis_at_0_K_Å": {"Ca": 0.054, "V": 0.045, "F": 0.075}, "rms_displacement_by_axis_at_298_K_Å": {"Ca": {"a": 0.138, "b": 0.141, "c": 0.126}, "V": {"a": 0.124, "b": 0.125, "c": 0.113}, "F": {"a": 0.172, "b": 0.172, "c": 0.17}}}, "structure": {"cell": {"a": 5.362, "b": 5.362, "c": 5.699, "alpha": 62.45, "beta": 62.12, "gamma": 60.53}, "sites": [["Ca", "1a", 0, 0, 0], ["V", "1h", 0.5, 0.5, 0.5], ["F", "2i", 0.1621, 0.7211, 0.7267], ["F", "2i", 0.2832, 0.6158, 0.2721], ["F", "2i", 0.3909, 0.167, 0.7203]], "relaxed_in": "r²SCAN+U (U = 1 eV on V)", "starting_structure": "a calculated one from the Open Quantum Materials Database"}, "ground_state": {"method": "r²SCAN+U", "program": "dft", "energy_above_hull_meV_per_atom": 0, "magnetic_order": "ferromagnetic", "kind_of_order_is_decided_in_this_method": false}, "notes_on_the_results": {"notes": ["For the interpolation, each force constant, apart from the dipoles' part, which is summed by Ewald's method, is shared among its pair's periodic images, with weights that fall as the seventh power of their distance, and the shares are then adjusted to meet Born and Huang's conditions of rotational invariance and zero stress. That leaves the modes at the superlattice's own wavevectors as they were calculated.", "Calculated apart, the lowest mode is 32 cm⁻¹ at q = (1/3, 1/6, 1/6), where the interpolation gives 29, and 29 cm⁻¹ at q = (1/8, 1/4, 1/4), where the interpolation gives 26.", "The zone's boundary is listed only where a wave doubles the cell. The softest mode there has 53% of its kinetic energy on F, 27% on V and 20% on Ca.", "The forces are those of its calculated ferromagnetic order at 0 K.", "Its d or f orbitals are ordered, and how its modes split depends on which of their states the search found.", "The dispersion's lines are in the reciprocal axes of the conventional cell, and run from Γ up to the wave that doubles the primitive cell. A point with * is interpolated, which is least sure for the lowest branches, and can make a real mode imaginary, or an imaginary one real. At ζ = 0 the longitudinal modes have their shift for that direction.", "The remaining notes are on the crystal's structure and ground state.", "The crystal's relaxation moved far from the starting structure.", "The crystal's relaxation began in space group Fm-3m with 8 atoms in the primitive cell, and didn't keep that symmetry.", "The magnetic order is undecided, since the lowest states are too close to rank with confidence.", "The gap depends on the order: in r²SCAN+U and on the same k-points, another state, with opposed spins and no net moment, has a gap that is 0.07 eV wider."]}, "run_times": {"this_property": ["r²SCAN+U single point, 150 runs (spin-polarised): from 12 s (8 atoms, 192 k-points) to 3.5 min (64 atoms, 30 k-points) on 16 vCPUs, summing to 2.2 h.", "PBEsol+U single point, 4 runs (8 atoms, spin-polarised): from 8 s (48 k-points, light settings) to 16 s (100 k-points) on 4 vCPUs (AMD EPYC), summing to 42 s.", "PBEsol+U search for the lowest filling of the orbitals, 2 runs (8 atoms, 3×3×3 k-mesh, spin-polarised, light settings): 7 to 29 s each on 4 vCPUs (AMD EPYC).", "PBEsol+U relaxation, 3 runs (8 atoms, spin-polarised): from 6 s (4×4×4 k-mesh, 2 steps) to 24 s (100 k-points, 14 steps) on 16 vCPUs (AMD EPYC), summing to 46 s.", "PBEsol+U single point with band energies, 3 runs (8 atoms, 7×7×7 k-mesh, spin-polarised): from 13 s (bands at 15 k-points) to 15 s (bands at 247 k-points) on 16 vCPUs (AMD EPYC), summing to 42 s.", "PBEsol+U DFPT permittivity and Born charges with their ground state (8 atoms, 210 k-points, further k-points of its own for the field's response, spin-polarised): 84 s on 16 vCPUs (AMD EPYC).", "phonopy, phonon spectrum and thermal properties from given force constants (8 atoms): 5 s on 4 vCPUs (AMD EPYC).", "phonopy, phonon spectrum and thermal properties from given force constants (8 atoms): 26 s on 1 vCPU (Intel Xeon).", "phonopy, phonon density of states from given force constants (8 atoms): 11 s on 1 vCPU (Intel Xeon).", "phonopy, phonon dispersion from given force constants (8 atoms): 1 s on 1 vCPU (Intel Xeon).", "Together these used 36 vCPU-hours."]}}